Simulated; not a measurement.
{"formula": "CuWO4", "space_group": "P-1", "property": "the gap in a hybrid made for molecules, with unscreened exchange at long range", "method": {"name": "a long-range corrected hybrid, starting from the crystal as relaxed in r²SCAN", "program": "dft", "settings": {"hybrid": "LC-wPBE"}, "run_in": "LC-ωPBE", "as_run": ["The DFT code calculated the crystal as relaxed in r²SCAN, with no atom moved and in its magnetic order, in LC-ωPBE, which has no exact exchange at short range and 100% at long range, on PBE."], "in_general": "CAM-B3LYP (Yanai et al., 2004) and LC-ωPBE (Vydrov and Scuseria, 2006) lack a crystal's screening. Spin–orbit coupling and zero-point motion are left out. Allowing for those, in our tests CAM-B3LYP's gaps were 1 to 3 eV too wide in semiconductors and main-group oxides, and LC-ωPBE's 4 to 5, reaching 5 and 7 with partly filled d shells. CAM-B3LYP was within about 1 eV in alkali halides and alkaline-earth fluorides. The DFT code gives the levels and the moments. Our own scripts find the band edges, taking levels between the k-mesh's points from a like hybrid of shorter range."}, "notes": ["The DFT code calculated the crystal as relaxed in r²SCAN, with no atom moved and in its magnetic order, in LC-ωPBE, which has no exact exchange at short range and 100% at long range, on PBE."], "structure": {"cell": {"a": 4.72, "b": 4.874, "c": 5.874, "alpha": 87.78, "beta": 82.03, "gamma": 86.96}, "sites": [["Cu", "2i", 0.0065, 0.2476, 0.3447], ["W", "2i", 0.4779, 0.2551, 0.8279], ["O", "2i", 0.2348, 0.9036, 0.3806], ["O", "2i", 0.2491, 0.4297, 0.649], ["O", "2i", 0.2832, 0.9485, 0.911], ["O", "2i", 0.2858, 0.4289, 0.1206]], "relaxed_in": "r²SCAN", "starting_structure": "a measured one from the Crystallography Open Database"}, "values": {"band_gap_by_LC-ωPBE_in_eV": 8.61}, "notes_on_the_results": {"notes": ["Band gap (LC-ωPBE): 8.61 eV, indirect. The least direct gap is 8.70 eV. That is in the zone of the magnetic cell, which is twice as large as the crystal's primitive cell and folds its bands. r²SCAN's own gap is 1.28 eV, and its least direct gap is 1.30 eV.", "Moments in LC-ωPBE: Cu 0.77 (0.68 before) μB, with a net moment of 0.00 μB per formula unit."]}, "run_times": {"this_calculation": ["LC-ωPBE single point (24 atoms, 32 k-points, spin-polarised): 7.8 min on 16 vCPUs (Intel Xeon).", "The DFT code, double-range-separated hybrid single point with band energies (24 atoms, 32 k-points, bands at 5 k-points, spin-polarised): 7.6 min on 16 vCPUs (Intel Xeon).", "Together these used 4.1 vCPU-hours."]}}